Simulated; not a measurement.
{"formula": "Cu2CrS4", "space_group": "P-42m", "property": "one free layer's structure and bands, and the energy to peel it off the crystal", "method": {"name": "r²SCAN+rVV10, with HSE06 for the gap that is marked so", "program": "dft", "known_error": "In our tests its exfoliation energies lay within the wide scatter of measurements for three crystals and 35% under the one measurement for a fourth, the gaps of 11 monolayers were on average a fifth narrower than tunnelling spectra give on a substrate (which itself narrows them), and the ionisation energies of three dichalcogenides were within 0.15 eV of the usual values on a substrate, so that with the narrow gaps their affinities came out 0.4 to 0.6 eV too large, while wide-gap BN's ionisation energy was 1.5 eV too small. Those tests were all without HSE06."}, "notes": ["The layer's values leave out spin–orbit coupling.", "The shortest contact between the crystal's layers is S–S.", "The layer was relaxed with about 14 Å of vacuum between its images, keeping its symmetry, and wasn't tested for distortions or unstable vibrations. Its cell is converged to about 0.3% by its stress, with any steps made between relaxations in fixed cells.", "The space group and the ground state are the bulk crystal's, as are the sizes of the errors in the later notes, though their warnings about the method hold for the layer too.", "The remaining notes are on the crystal's structure and ground state.", "r²SCAN+rVV10 puts Cu's and Ag's filled d levels too high, so such a compound's gap is typically 0.6 to 1.1 eV too narrow, and can close."], "caution": "Some of these results are doubtful; see the notes after them.", "values": {"exfoliation_energy_meV_per_Å2": 19.9, "exfoliation_energy_meV_per_atom": 77, "exfoliation_energy_from_a_better_stacking_meV_per_Å2": 21.8, "layer_band_gap_eV": 0.47, "layer_gap_is_direct": false, "layer_least_direct_gap_eV": 0.86, "layer_valence_top_at": "M", "layer_conduction_bottom_at": "Γ", "layer_band_gap_hse06_eV": 1.25, "layer_ionisation_energy_eV": 5.57, "layer_electron_affinity_eV": 5.1, "layer_magnetic_order": "none", "layer_thickness_between_outermost_nuclei_Å": 2.56, "layer_strain_when_freed_percent": 0.0, "layer_spacing_in_the_crystal_Å": 5.12, "shortest_contact_between_layers_Å": 3.51}, "structure": {"free_layer": {"layer_group_in_its_standard_setting": "p-42m", "cell": {"a": 5.207, "b": 5.207, "gamma": 90.0}, "columns": ["element", "x", "y", "height_Å"], "atoms": [["Cu", 0.0, 0.5, 0.0], ["Cu", 0.5, 0.0, 0.0], ["Cr", 0.0, 0.0, 0.0], ["S", 0.2302, 0.7698, -1.28], ["S", 0.7698, 0.2302, -1.28], ["S", 0.2302, 0.2302, 1.28], ["S", 0.7698, 0.7698, 1.28]], "relaxed_in": "r²SCAN+rVV10"}, "bulk_crystal": {"cell": {"a": 5.207, "c": 5.124}, "sites": [["Cu", "2e", 0.5, 0, 0], ["Cr", "1a", 0, 0, 0], ["S", "4n", 0.2301, 0.2301, 0.2503]], "relaxed_in": "r²SCAN+rVV10", "starting_structure": "a calculated one, made by putting other elements into a structure from the Materials Project or the Crystallography Open Database and relaxing it with the learned potential PET-OMat"}}, "ground_state": {"method": "r²SCAN+rVV10", "program": "dft", "energy_above_hull_meV_per_atom": 153, "magnetic_order": "none"}, "notes_on_the_results": {"notes": ["By an estimate from runs of rigid layers, the crystal would gain 1.9 meV/Å² by sliding its layers to another stacking.", "Where the edges lie is less sure than the gap, since other valleys may come close.", "In HSE06, by the DFT code, at the same positions and without spin–orbit coupling, the layer's gap is 1.25 eV, indirect by 0.40 eV. The crystal's gap in HSE06 is 1.13 eV.", "The remaining notes are on the crystal's structure and ground state.", "Another structure of this formula, one built by analogy with a form of Cu₂WS₄, in space group I-42m, lies 7 meV per atom below the crystal."]}, "run_times": {"this_property": ["r²SCAN+rVV10 single point, 3 runs (7 atoms, 288 k-points): 10 to 21 s each on 4 vCPUs, summing to 44 s.", "r²SCAN+rVV10 single point, 4 runs (7 atoms): from 10 s (36 k-points, cell with vacuum) to 20 s (288 k-points) on 4 vCPUs (AMD EPYC), summing to 63 s.", "r²SCAN+rVV10 relaxation in a fixed cell, 2 runs (7 atoms, 36 k-points, cell with vacuum): 16 s (3 steps) and 20 s (4 steps) on 4 vCPUs (AMD EPYC).", "r²SCAN+rVV10 single point with band energies, 2 runs (7 atoms, 36 k-points, cell with vacuum): 14 s (bands at 9 k-points) and 29 s (bands at 40 k-points) on 4 vCPUs (AMD EPYC).", "HSE06 single point with band energies (7 atoms, 36 k-points, bands at 2 k-points): 21 s on 16 vCPUs (AMD EPYC).", "HSE06 single point with band energies (7 atoms, 108 k-points, bands at 3 k-points): 21 s on 16 vCPUs (Intel Xeon 6975P-C).", "Together these used 24 vCPU-minutes."]}}